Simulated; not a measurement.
{"formula": "BaCaGa4O8", "space_group": "Imm2", "property": "point defect", "of": {"defect": "Mg on Ga's site"}, "method": {"name": "HSE06 supercell at one k-point, with the atoms held where r²SCAN left them after a search in PBEsol, and corrected for its size", "program": "VASP 6.6.1, with our DFT code for the band gap and the permittivities, and pydefect 0.10.1 for the correction", "known_error": "Only two deep acceptors' levels were checked, which were 0.06 and 0.13 eV deeper than measured; it binds localised holes less deeply than our study in r²SCAN, by up to 2 eV in the widest gaps."}, "notes": ["Charges from +3 to −1 were calculated, in a supercell of 56 atoms whose images lie 9.7 Å apart. There, at one mean-value k-point, away from Γ, VASP relaxed 17 defect structures with PBEsol, and then, with r²SCAN, the best at each charge that the defect held. A relaxation stops, often at its first step in the second functional, once it is predicted to gain under 4 meV more in the first or 8 meV in the second, and that gain is counted. One that runs out of steps may have up to 50 meV left. The size correction (after Kumagai and Oba) uses a static permittivity of 10.9 to 11.9 by axis.", "Only the nearest neighbours are listed, so longer bonds may be left out.", "The remaining notes are on the crystal's structure and ground state.", "The gap in r²SCAN is typically 20 to 30% too narrow, by our tests."], "caution": "Some of these results are doubtful; see the notes after them.", "values": {"host_band_gap_eV": 4.93, "stable_charges": null, "transition_levels": [{"charges": "+2/0", "above_valence_band_eV": null, "below_conduction_band_eV": null}, {"charges": "0/-1", "above_valence_band_eV": 1.22, "below_conduction_band_eV": 3.7}]}, "structure": {"cell": {"a": 8.235, "b": 9.185, "c": 5.159}, "sites": [["Ba", "2a", 0, 0, 0], ["Ca", "2b", 0, 0.5, 0.4207], ["Ga", "8e", 0.2084, 0.3325, 0.9495], ["O", "4c", 0.1925, 0, 0.5633], ["O", "4d", 0, 0.3262, 0.0786], ["O", "8e", 0.2047, 0.3345, 0.5918]], "relaxed_in": "r²SCAN", "starting_structure": "a measured one from the Crystallography Open Database"}, "ground_state": {"method": "r²SCAN", "program": "our DFT code", "energy_above_hull_meV_per_atom": 0, "magnetic_order": "none"}, "notes_on_the_results": {"notes": ["VASP then ran HSE06 on three of the defect's structures and on the perfect cell, with the atoms held. Those are the states that were stable in r²SCAN or might become so, and the hybrid hasn't tested any other charge. The valence-band top is the perfect cell's highest level, moved by r²SCAN's step from its k-point to the true top, and the gap of 4.9 eV is HSE06's by our DFT code.", "As the Fermi level rises through the gap, the defect's charge seems to go from +2 to 0, then −1. (+2/0) isn't settled: at a charge of +1, a further electron may well be held like the one before it, but this method can't show by how much. Whatever that state's energy, the charges +2 and 0 cross 0.29 eV above the valence-band top and 4.64 eV below the conduction-band bottom. The charge of 0 may not be stable at all, since the state at a charge of +1 may lie lower. (0/−1) lies 1.22 eV above the valence-band top and 3.70 eV below the conduction-band bottom.", "Counting from the valence-band top, the study from r²SCAN's energies, in the same gap, has (+2/0) unsettled at 0.01 eV; (0/−1) at 1.68 eV. That study's energy at a charge of 0 isn't plain r²SCAN's, whose self-interaction tends to spread a carrier. The trapped hole's energy is taken from its orbital, as calculated in the same structure without that carrier.", "At a charge of −1, it has 4 O at 1.92 Å, where Ga had 4 O at 1.84 Å. At a charge of 0, with one unpaired electron and 90% of the atoms' spin on two O, it has 4 O at 1.91 to 1.99 Å, where Ga had 4 O at 1.84 Å. At a charge of +2, with one unpaired electron and 66% of the atoms' spin on one O, it has 4 O at 1.84 to 1.99 Å, where Ga had 4 O at 1.84 Å, and lies 0.4 Å off the site, and one O atom has moved 1.2 Å off its site, and two O have formed a bond of 1.57 Å.", "At a charge of +2, HSE06 leaves a force of 0.8 eV/Å, net of any in the perfect cell, on an atom, so that state might gain up to some tenths of an eV by relaxing. With self-interaction taken out, the study in r²SCAN traps a hole 1.68 eV from the valence-band top, at a charge of 0. Methods can differ by half an eV or more on such a carrier, even on one structure.", "HSE06 often makes so wide a gap too narrow, by a few tenths of an eV or, in the widest, by over 2 eV, so levels may lie further from one edge or both than is given, and one just inside the true gap may be missed."]}, "run_times": {"this_property": ["Our DFT code, r²SCAN single point (14 atoms, 45 k-points): 12 s on 4 vCPUs (Intel Xeon).", "Our DFT code, HSE06 single point with band energies (14 atoms, 32 k-points, bands at 1 k-point): 92 s on 16 vCPUs (Intel Xeon).", "Our DFT code, r²SCAN single point with band energies (14 atoms, 144 k-points, bands at 4 k-points): 12 s on 4 vCPUs (AMD EPYC).", "Our DFT code, r²SCAN DFPT Γ-point phonons, permittivity and Born charges with their ground state (14 atoms, 45 k-points, further k-points of its own for the field's response): 32 s on 16 vCPUs (AMD EPYC).", "pydefect, finite-size charge corrections, 28 runs: 2 to 4 s each on 4 vCPUs, summing to 67 s.", "Its runs, timed or not, include those on the perfect crystal, and the semilocal search for the defect's structures."]}}